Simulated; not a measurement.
{"property": "segregation of a dopant, solute or vacancy to a planar fault", "host": "Al", "host_structure": "fcc", "fault": "coherent twin boundary on (1 1 1)", "guest": "Cu on a site of Al", "series": ["Guests on sites of Al at the coherent twin boundary on (1 1 1) in fcc Al"], "definition": "A segregation energy is that of the cell with the guest at a site, less that with it at the reference, 9.2 Å from the fault's middle. A negative one means that the fault binds the guest.", "method": "r²SCAN in VASP 6.6.1, with plane waves and PAW, in a fixed periodic cell of 192 sites, in which the faults lie 18 Å apart and the guest 9.8 Å from its images. The learned potential PET-MAD, which knows no charge, relaxed 15 starts, with the guest or its neighbours pushed off each site. r²SCAN relaxed every atom, from each ideal site, with no shake to break a start's symmetry. It took the PAW files Al and Cu, and our own optimiser moved the atoms. Any Bader charges are critic2's, on VASP's grid, and any moments are within the PAW spheres. The plane waves had a cutoff of 370 eV, with Gaussian smearing of 0.2 eV, and energies are taken to zero width. It was relaxed on 4×4×1 k-points, and its energy is on 10×10×2. Each final structure was run with and without spin, on the coarser mesh, and the lower state kept. PBEsol and RPBE repeated the main sites as single points on r²SCAN's structures, at 370 and 370 eV. The structures were scaled by 1.007 for PBEsol and 1.018 for RPBE, which brings the pure host to that functional's own volume. There is no spin–orbit coupling, and no vibration or temperature. Neighbours are listed out to 3.44 Å, or to 1.22 times the nearest one's distance if that is more. The clean fault's and the perfect crystal's values are from smaller cells, with their own meshes and cutoffs.", "known_errors": "No segregation energy has been checked directly. The changes that they imply in an intrinsic fault's energy missed their check against four measured alloys of Cu and Ag, with 5 to 10% of solute: all fell, as measured, but the median error was 75% (8 mJ/m²), and the three of Cu fell too far. Wider or longer cells, or denser k-meshes, moved the energies of ten substitutional solutes in nonmagnetic elemental metals by 0.005 eV (5%) on average, and at most by 0.02. Larger cells weren't tried in compounds. A search with three times the starts and no symmetry changed one of 13 cases drawn at random, none of them an interstitial, by over 0.01 eV. That was Ni in TiN, by 0.06, which can leave its site in several directions. A metal's expansion is an estimate, corrected by the finer mesh's stress and a guessed stiffness, and can differ by 0.05 Å from its relaxed structure's. Any checks and tests that are quoted were made in another program, our DFT code, on like cells. On six nonmagnetic solutes in metals, the two programs' segregation energies differed on average by 0.005 eV (6%) in r²SCAN, and 0.006 (9%) in PBEsol and RPBE.", "segregation_energy_on_the_site_nearest_the_fault's_middle_eV": {"r2SCAN": 0.015, "PBEsol": 0.023, "RPBE": 0.024}, "agreement": "The methods agree on the sign. They span 0.009, or 44% of their mean size.", "lowest_site_near_the_fault": {"height_ang": -4.62, "segregation_energy_eV": {"r2SCAN": -0.012, "PBEsol": -0.014, "RPBE": -0.014}}, "sites": [{"height_ang": 0.0, "segregation_energy_eV": {"r2SCAN": 0.015, "PBEsol": 0.023, "RPBE": 0.024}, "r2SCAN": {"without_the_guest": {"stacking": "hexagonal", "neighbours_ang": "6 Al at 2.821, 6 Al at 2.838"}, "neighbours_ang": "6 Al at 2.781, 6 Al at 2.786", "move_off_the_site_ang": 0.0, "bader_charge_e": -0.8, "segregation_on_the_coarser_mesh_eV": -0.012}}, {"height_ang": -2.32, "segregation_energy_eV": {"r2SCAN": 0.039, "PBEsol": 0.033, "RPBE": 0.028}, "r2SCAN": {"without_the_guest": {"stacking": "cubic", "neighbours_ang": "9 Al at 2.820, 3 Al at 2.838"}, "neighbours_ang": "3 Al at 2.742, 6 Al at 2.777, 3 Al at 2.827", "move_off_the_site_ang": 0.04, "bader_charge_e": -0.8, "segregation_on_the_coarser_mesh_eV": 0.004}}, {"height_ang": -4.62, "segregation_energy_eV": {"r2SCAN": -0.012, "PBEsol": -0.014, "RPBE": -0.014}, "r2SCAN": {"without_the_guest": {"stacking": "cubic", "neighbours_ang": "9 Al at 2.820, 3 Al at 2.824"}, "neighbours_ang": "3 Al at 2.771, 9 Al at 2.779", "move_off_the_site_ang": 0.0, "bader_charge_e": -0.8, "segregation_on_the_coarser_mesh_eV": -0.043}}, {"height_ang": -6.93, "segregation_energy_eV": {"r2SCAN": -0.003}, "r2SCAN": {"without_the_guest": {"stacking": "cubic", "neighbours_ang": "12 Al at 2.822"}, "neighbours_ang": "12 Al at 2.778", "move_off_the_site_ang": 0.0, "bader_charge_e": -0.8, "segregation_on_the_coarser_mesh_eV": -0.016}}, {"height_ang": -9.24, "role": "the reference", "stands_at_eV": 0.0, "r2SCAN": {"without_the_guest": {"stacking": "cubic", "neighbours_ang": "12 Al at 2.821"}, "neighbours_ang": "6 Al at 2.774, 6 Al at 2.780", "move_off_the_site_ang": 0.0, "bader_charge_e": -0.8}}], "change_in_the_fault's_energy_for_each_percent_of_those_sites_mJ_per_m2": {"about": "It's an estimate for dilute guests spread at random, with no segregation. One part sums the energies on the 5 atomic planes of Al nearest the fault, and is uncertain by about 0.6, from the reference alone. The other is from the clean fault's energies in our DFT code under biaxial strains of ±2%, as each per cent changes the lattice by −0.104%, taken as alike along all axes.", "r2SCAN": 1.5, "its_parts": {"from_the_sites": 1.6, "from_the_lattice": -0.1}}, "relaxation_volume_at_the_reference_from_the_cell's_pressure_r2SCAN_ang3": -5.0, "clean_fault_r2SCAN": {"energy_mJ_per_m2": 64.7, "expansion_along_the_normal_ang": 0.02, "volume_for_each_site_ang3": 15.91}, "perfect_crystal_r2SCAN": {"space_group": "Fm-3m (225)", "unstrained_cell_to_which_the_indices_refer": {"a_ang": 3.989, "b_ang": 3.989, "c_ang": 3.989, "alpha": 90.0, "beta": 90.0, "gamma": 90.0}, "bulk_modulus_at_fixed_shape_and_sites_GPa": 93}, "structures_r2SCAN": {"about": "The atoms are those nearest the guest, in Å from it, with z along the fault's normal.", "cell_ang": [[8.462, -4.885, 0.0], [0.0, 9.771, 0.0], [0.0, 0.0, 36.941]], "at_a_height_of_0.0_ang": ["Cu 0.000 0.000 0.000", "Al 1.386 2.411 0.000", "Al 2.781 -0.005 0.000", "Al -1.395 -2.406 0.000", "Al 1.395 -2.406 0.000", "Al -2.781 -0.005 0.000", "Al -1.386 2.411 0.000", "Al -1.388 0.801 -2.279", "Al -1.388 0.801 2.279", "Al 0.000 -1.603 -2.279", "Al 0.000 -1.603 2.279", "Al 1.388 0.801 -2.279", "Al 1.388 0.801 2.279", "Al -2.826 -1.632 -2.315", "Al -2.826 -1.632 2.315", "Al 2.826 -1.632 -2.315", "Al 2.826 -1.632 2.315", "Al 0.000 3.263 -2.315", "Al 0.000 3.263 2.315", "Al -1.407 -0.813 -4.599", "Al -1.407 -0.813 4.599", "Al 0.000 1.625 -4.599", "Al 0.000 1.625 4.599", "Al 1.407 -0.813 -4.599", "Al 1.407 -0.813 4.599", "Al 4.221 0.810 -2.307", "Al 4.221 0.810 2.307", "Al -2.812 3.250 -2.307", "Al -2.812 3.250 2.307", "Al -1.409 -4.060 -2.307"], "at_the_reference": ["Cu 0.000 0.000 0.000", "Al 1.388 0.802 -2.264", "Al -1.388 -0.802 2.264", "Al 1.388 -0.802 2.264", "Al 0.000 -1.603 -2.264", "Al 0.000 1.603 2.264", "Al -1.388 0.802 -2.264", "Al 1.390 2.407 0.000", "Al 2.780 0.000 0.000", "Al -1.390 -2.407 0.000", "Al 1.390 -2.407 0.000", "Al -2.780 0.000 0.000", "Al -1.390 2.407 0.000", "Al 2.827 1.632 2.300", "Al -2.827 -1.632 -2.300", "Al 0.000 -3.264 2.300", "Al 2.827 -1.632 -2.300", "Al -2.827 1.632 2.300", "Al 0.000 3.264 -2.300", "Al 1.408 0.813 4.591", "Al -1.408 -0.813 -4.591", "Al 0.000 -1.626 4.591", "Al 1.408 -0.813 -4.591", "Al -1.408 0.813 4.591", "Al 0.000 1.626 -4.591", "Al -4.222 -0.811 2.293", "Al 2.813 3.251 -2.293", "Al -2.813 -3.251 2.293", "Al 4.222 0.811 -2.293", "Al -1.409 -4.062 -2.293"]}, "run_times": ["r²SCAN relaxation of the perfect crystal, in VASP (1 atoms): 258 s on 16 vCPUs (AMD EPYC).", "r²SCAN relaxation of a fault, with single points of it and of the perfect crystal, in VASP (16 atoms): 1,008 s on 32 vCPUs (AMD EPYC).", "a search of a guest's sites and forms on the learned potential PET-MAD (192 atoms): 73 s on 16 vCPUs (AMD EPYC).", "r²SCAN runs of the wide cell without a guest, in VASP, 2 runs (192 atoms): 2,918 to 6,340 s each on 32 vCPUs (AMD EPYC).", "r²SCAN relaxation and single point of a guest at one site, in VASP, 5 runs (192 atoms): 8,153 to 11,828 s each on 32 vCPUs (AMD EPYC, Intel Xeon).", "PBEsol search for the perfect crystal's volume, in VASP (1 atoms): 50 s on 16 vCPUs (AMD EPYC).", "PBEsol single points on r²SCAN's structures, in VASP, 4 runs (192 atoms): 4,290 to 6,201 s each on 32 vCPUs (AMD EPYC).", "RPBE search for the perfect crystal's volume, in VASP (1 atoms): 55 s on 16 vCPUs (AMD EPYC).", "RPBE single points on r²SCAN's structures, in VASP, 4 runs (192 atoms): 5,046 to 7,111 s each on 32 vCPUs (AMD EPYC, Intel Xeon)."]}